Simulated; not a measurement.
{"formula": "Ag3ZnSn", "space_group": "P2_1/m", "property": "optical response and colour of a metal", "method": {"name": "r²SCAN", "program": "dft", "known_error": "In our tests on 21 metals, its reflectance near 633 nm missed the measured one by 4 percentage points in the median, but by 19 to 28 in copper, TiN and AuAl₂, and in an earlier test by 38 in VN."}, "notes": ["The spectrum is that of independent particles, without local fields or spin–orbit coupling. The free electrons' damping isn't calculated, but taken as 0.1 eV. The transitions between bands are smeared by 0.1 eV, and their lifetimes, which would smooth peaks and dips, are left out.", "A reflectance is a flat surface's at normal incidence, and the colour is that of its mirror reflection in daylight. They and ε are means over polarisations. The film is free-standing and has that mean ε, and the sunlight is AM1.5G. The sphere is far smaller than the wavelength, and a value for a range is a mean over photon energy.", "r²SCAN puts the filled d bands of Ag too high, so any transitions from them begin too low, in a true metal by some tenths of an eV.", "The lowest plasmon is taken as the first energy at which ε₁ rises through zero with an ε₂ under 2, or under 5 if that zero is sharp. The strongest peak of energy loss can lie far higher. Over 8 eV ε₁ often grazes zero, so the plasmon can be many eV wide, and another zero could have counted. Its energy hasn't been tested against measurement.", "The remaining notes are on the crystal's structure and ground state.", "r²SCAN puts grey tin, the reference for Sn, about 0.1 eV per atom too far below white tin, the metal (against the real difference in Mehl et al., arXiv:2010.07168). So a metal's formation energy can be about 0.1 eV too high for each Sn atom, as our fit to measured intermetallics also finds, with a wide scatter. That changes its energy above the hull only where elemental Sn is a competing phase."], "structure": {"cell": {"a": 6.751, "b": 4.206, "c": 6.876, "beta": 106.39}, "sites": [["Ag", "2e", 0.0014, 0.25, 0.3532], ["Ag", "2e", 0.326, 0.25, 0.1673], ["Ag", "2e", 0.6647, 0.25, 0.5337], ["Zn", "2e", 0.9555, 0.25, 0.8892], ["Sn", "2e", 0.3504, 0.25, 0.7652]], "relaxed_in": "r²SCAN", "starting_structure": "a calculated one from the Alexandria database"}, "values": {"unscreened_plasma_energy_of_free_electrons_eV": 6.68, "least_unscreened_plasma_energy_over_polarisations_eV": 6.13, "polarisation_of_plasmon_and_onset": "in the direction in which the crystal conducts best", "lowest_plasmon_eV": 8.9, "interband_onset_eV": null, "reflectance_percent": {"450 nm": 65, "550 nm": 72, "633 nm": 75, "650 nm": 76}, "permittivity_at_633_nm": {"ε1": -16, "ε2": 14}, "interband_ε2": {"0.5 eV": 93, "0.75 eV": 62, "1 eV": 39, "1.25 eV": 28, "1.5 eV": 20, "2 eV": 13, "3 eV": 8.7, "5 eV": 3.8}, "plasmonic_quality_−ε1/ε2_at_633_nm": 1.1, "colour_CIELAB": {"L*": 88, "a*": 1, "b*": 6, "C*": 6}, "sunlight_absorbed_by_an_opaque_piece_percent": 23, "daylight_through_a_10_nm_film_percent": 28, "width_of_hyperbolic_range_eV": 0.0, "absorption_of_a_small_sphere_in_water_um2_per_um3": {"400 to 700 nm": 18, "700 to 1350 nm": 2.6}, "mean_interband_ε2_from_800_to_2500_nm": 44}, "ground_state": {"method": "r²SCAN", "program": "dft", "energy_above_hull_meV_per_atom": 60, "magnetic_order": "none"}, "notes_on_the_results": {"notes": ["The free electrons' plasma energy is 6.68 eV (7.1 along b, 6.8 at 5° from a and 6.1 nearly perpendicular to the ab plane). The plasmon is given for light polarised in the direction in which the crystal conducts best. With the transitions between bands, the lowest plasmon lies at 8.90 eV, where that polarisation's ε₁ rises through zero and ε₂, with the free electrons' part, is 1.9.", "For light polarised in the direction in which the crystal conducts best, the ε₂ of the transitions between bands is already over 1 at 0.3 eV, the lowest energy that is looked at, so no onset is given. A clear window, in which it stays under 1 just above the plasmon, is looked for only where the plasmon lies under 5 eV.", "At 633 nm, depending on the polarisation, the reflectance runs from 73 to 78%, a contrast of 6 points by the unrounded values.", "The absorption of a small sphere of it in water has no strong, clear peak between 0.5 and 5 eV, but rises to 135 μm² per μm³ by 5 eV. The sphere's plasmon needs ε₁ near −3.5 and a small ε₂."]}, "run_times": {"this_property": ["r²SCAN single point with independent-particle optics (10 atoms, 320 k-points, 160-point k-mesh for the optics, 141 bands, k·p interpolation between the k-points): 3.1 min on 4 vCPUs (Intel Xeon)."]}}